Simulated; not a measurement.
{"formula": "Ni6SnSe2", "space_group": "I4mm", "property": "Bader charges", "method": {"name": "r²SCAN, with Bader's analysis of the density", "program": "our DFT code", "known_error": "In our tests on over 100 crystals, our DFT code's and VASP's mean charges of an element differed by 0.01 e in the median, and by about 0.3 e at most, in perchlorates, where our DFT code's match a calculation with all the electrons."}, "notes": ["Sites are numbered by element in the order of the structure's list, and are given only where an element's atoms differ by 0.05 e or more.", "A Bader charge is not an oxidation state: in a salt it's usually smaller, and in an alloy it also counts how the atoms share the space.", "Our own script averages the atoms' charges, and gives any maximum of the density on a bond between two like atoms of a non-metal or metalloid to those atoms.", "Electrons between the atoms, as in an electride, count as an atom's unless the density has a maximum there.", "The values leave out spin–orbit coupling."], "caution": "The crystal's structure or ground state is in some doubt; see the notes after the results.", "values": {"mean_charges_e": {"Ni": 0.05, "Sn": 0.57, "Se": -0.43}, "charges_of_unlike_sites_e": {"Ni1": -0.2, "Ni2": 0.32, "Ni3": 0.08, "Ni4": 0.01}, "mean_basin_volumes_Å3": {"Ni": 11.5, "Sn": 14.8, "Se": 20.5}}, "structure": {"cell": {"a": 3.666, "c": 18.564}, "sites": [["Ni", "2a", 0, 0, 0], ["Ni", "2a", 0, 0, 0.2988], ["Ni", "4b", 0, 0.5, 0.0999], ["Ni", "4b", 0, 0.5, 0.3987], ["Sn", "2a", 0, 0, 0.4986], ["Se", "2a", 0, 0, 0.176], ["Se", "2a", 0, 0, 0.8156]], "relaxed_in": "r²SCAN", "starting_structure": "a calculated one from the Materials Project"}, "ground_state": {"method": "r²SCAN", "program": "our DFT code", "energy_above_hull_meV_per_atom": 48, "magnetic_order": "ferrimagnetic", "kind_of_order_is_decided_in_this_method": false}, "notes_on_the_results": {"notes": ["The remaining notes are on the crystal's structure and ground state.", "The magnetic order is undecided, since the lowest states are too close to rank with confidence. DFT often gives a metal weak moments that the real one lacks, so this one's may not be real."]}, "run_times": {"this_property": ["Our DFT code, r²SCAN single point with Bader charges (18 atoms, 400 k-points, spin-polarised): 7.5 min on 16 vCPUs (AMD EPYC)."]}}